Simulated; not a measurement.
{"formula": "Fe3Co", "space_group": "Cmme", "property": "Bader charges", "method": {"name": "r²SCAN, with Bader's analysis of the density", "program": "our DFT code", "known_error": "In our tests on over 100 crystals, our DFT code's and VASP's mean charges of an element differed by 0.01 e in the median, and by about 0.3 e at most, in perchlorates, where our DFT code's match a calculation with all the electrons."}, "notes": ["Sites are numbered by element in the order of the structure's list, and are given only where an element's atoms differ by 0.05 e or more.", "A Bader charge is not an oxidation state: in a salt it's usually smaller, and in an alloy it also counts how the atoms share the space.", "Our own script averages the atoms' charges, and gives any maximum of the density on a bond between two like atoms of a non-metal or metalloid to those atoms.", "Electrons between the atoms, as in an electride, count as an atom's unless the density has a maximum there.", "The remaining notes are on the crystal's structure and ground state.", "r²SCAN puts the magnetic metals Cr, Fe and Co too low in energy beside many of their compounds, so one that has been made can seem unstable, most of all where that element is among its competing phases.", "r²SCAN can give a metal moments that are too large, or that the real one lacks, and can choose the wrong order."], "caution": "The crystal's structure or ground state is in some doubt; see the notes after the results.", "values": {"mean_charges_e": {"Fe": 0.02, "Co": -0.07}, "charges_of_unlike_sites_e": {"Fe1": 0.0, "Fe2": 0.07, "Fe3": 0.0}, "mean_basin_volumes_Å3": {"Fe": 11.6, "Co": 11.5}}, "structure": {"cell": {"a": 2.847, "b": 4.037, "c": 16.075}, "sites": [["Fe", "4g", 0, 0.25, 0.0633], ["Fe", "4g", 0, 0.25, 0.3161], ["Fe", "4g", 0, 0.25, 0.8107], ["Co", "4g", 0, 0.25, 0.5615]], "relaxed_in": "r²SCAN", "starting_structure": "a calculated one from the Alexandria database"}, "ground_state": {"method": "r²SCAN", "program": "our DFT code", "energy_above_hull_meV_per_atom": 88, "magnetic_order": "ferromagnetic"}, "notes_on_the_results": {"notes": ["The remaining notes are on the crystal's structure and ground state.", "Another structure of this formula, one from the Materials Project in space group P4/mmm, lies 83 meV per atom below the crystal."]}, "run_times": {"this_property": ["Our DFT code, r²SCAN single point with Bader charges (8 atoms, 1,200 k-points, spin-polarised): 42 s on 16 vCPUs (AMD EPYC)."]}}